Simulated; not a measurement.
{"formula": "Na2TeO4", "space_group": "Pbcn", "property": "band gap", "method": {"name": "HSE06, without phonons or spin–orbit coupling, but for the values that name the coupling", "program": "dft", "known_error": "In our tests on 150 semiconductors to which it gave 1 to 4 eV, HSE06 missed the measured gap by 0.3 eV on average, and was up to about 1 eV too narrow in ionic ones."}, "notes": ["The change that spin–orbit coupling makes to the gap is from HSE06 made self-consistent with it."], "values": {"band_gap_eV": 3.89, "gap_type": "direct", "valence_top_at": "Γ", "conduction_bottom_at": "Γ", "least_direct_gap_eV": 3.89, "band_gap_with_spin_orbit_eV": 3.9, "least_direct_gap_with_spin_orbit_eV": 3.9}, "structure": {"cell": {"a": 5.736, "b": 12.151, "c": 5.214}, "sites": [["Na", "4c", 0, 0.1415, 0.25], ["Na", "4c", 0, 0.7247, 0.25], ["Te", "4c", 0, 0.4282, 0.25], ["O", "8d", 0.1791, 0.4494, 0.5716], ["O", "8d", 0.2024, 0.3256, 0.1119]], "relaxed_in": "r²SCAN", "starting_structure": "a measured one from the Crystallography Open Database"}, "ground_state": {"method": "r²SCAN", "program": "dft", "energy_above_hull_meV_per_atom": 0, "band_gap_eV": 2.78, "band_gap_with_spin_orbit_eV": 2.79, "magnetic_order": "none"}, "run_times": {"this_property": ["HSE06 single point with band energies (28 atoms, 24 k-points, bands at 4 k-points): 39 s on 16 vCPUs (Intel Xeon).", "HSE06 single point (28 atoms, 12 k-points): 13 s on 16 vCPUs (AMD EPYC).", "HSE06+SOC single point (28 atoms, 12 k-points): 98 s on 16 vCPUs (AMD EPYC).", "Together these used 40 vCPU-minutes."]}}